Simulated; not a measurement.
{"formula": "EuIrSn2", "space_group": "Cmcm", "property": "magnetic ground state among collinear orders", "method": {"name": "r²SCAN", "program": "dft", "known_error": "On compounds whose moments are Eu's in our tests, it told rightly whether a magnet has a net moment or is an antiferromagnet in 40 of 65, gave a net moment to 25 of the 51 antiferromagnets, and gave moments to all 6 that have no magnetic order. Its competing phases and elements may have used one too. Put on one zero, their energies agreed within 0.13 meV per atom in nine of ten, but about one magnetic run in fifty ended in another state."}, "notes": ["The moments are spins alone, and a site's is that within a sphere whose radius is about 0.4 of its atom's shortest bond.", "The values with spin–orbit coupling rest on a further run, with no atom moved and the spins started along c. All the others leave it out.", "r²SCAN puts Eu's filled 4f levels too high, which narrows the gap of a compound of divalent Eu or closes it, and its volume can be 5% too small.", "r²SCAN can choose the wrong magnetic order in a metal."], "caution": "Some of these results are doubtful; see the notes after them.", "structure": {"cell": {"a": 4.382, "b": 11.238, "c": 7.523}, "sites": [["Eu", "4c", 0, 0.065, 0.25], ["Ir", "4c", 0, 0.7884, 0.25], ["Sn", "8f", 0, 0.3513, 0.0481]], "relaxed_in": "r²SCAN", "starting_structure": "a calculated one from the Materials Project"}, "values": {"magnetic_order": "antiferromagnetic", "kind_of_order_is_decided_in_this_method": false, "net_moment_μB_per_formula_unit": 0.0, "site_moments_μB": {"Eu": [6.77, -6.77]}, "with_spin_orbit": {"sizes_of_spin_moments_μB": {"Eu": 6.72}}, "without_it_on_the_same_k_points": {"sizes_of_spin_moments_μB": {"Eu": 6.77}}, "list_of_orders": [{"order": "the ground state's order (spins opposed in none of the Eu–Eu pairs at 4.04 Å, none at 4.38 Å and all at 6.03 Å)", "energy_meV_per_magnetic_atom": -1.3}, {"order": "parallel spins", "energy_meV_per_magnetic_atom": 0}, {"order": "spins opposed in half of the Eu–Eu pairs at 4.04 Å, all at 4.38 Å and half at 6.03 Å", "energy_meV_per_magnetic_atom": 0.8}, {"order": "spins opposed in half of the Eu–Eu pairs at 4.04 Å, none at 4.38 Å and 1/4 at 6.03 Å", "energy_meV_per_magnetic_atom": 1.4}, {"order": "spins opposed in all of the Eu–Eu pairs at 4.04 Å, all at 4.38 Å and half at 6.03 Å", "energy_meV_per_magnetic_atom": 1.9}]}, "ground_state": {"method": "r²SCAN", "program": "dft", "energy_above_hull_meV_per_atom": 0}, "notes_on_the_results": {"notes": ["By their coarse meshes of k-points, the list's energies can be several meV off.", "The magnetic order is undecided, since the lowest states are too close to rank with confidence. One of them has a net moment of 6.9 μB per formula unit, and the values are for another. Spins are parallel out to 5.96 Å, and opposed in all of the Eu–Eu pairs at 6.03 Å and in none at 7.52 Å. The spins form alternating (100) layers, 2.2 Å apart.", "This is the lowest state found from nine collinear starts. The list's distances and energies, per Eu, are from rougher runs with fewer k-points, on the structure relaxed from parallel spins. With the full k-points, and relaxed only where that promised a gain, this state lies 1.2 meV per Eu below parallel spins. Relaxing this order promised next to no gain, so its structure is the one to which the parallel start relaxed. The list leaves out further states, from +2.7 up.", "Spin–orbit coupling takes the ground state's density of states at the Fermi level from 0.54 to 0.75 per eV per atom. So large a change may come from a sharp peak, and is then unreliable."]}}